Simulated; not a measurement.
{"property": "binding of a point defect to a dislocation", "host": "GaN", "host_structure": "wurtzite", "dislocation": "threading edge (a-type) dislocation", "burgers_vector": "1/3⟨11-20⟩, 3.18 Å long", "line": "[0001]", "glide_plane": "{1-100}", "form": "8 ring (rings as seen along the line), which in r²SCAN lies 0.12 eV/Å above the lowest form found", "defect": "Ni in place of Ga", "series": ["Substitutes for Ga, and its vacancy, at the threading edge (a-type) dislocation (8 ring) in GaN, by defect", "Ni in place of Ga at the dislocations of GaN, by dislocation"], "definition": "The defect's energy in the perfect crystal less that at its best place found at the core, each over the same cell without it, so that a positive value means attraction. The defect is defined by the atoms added and removed, and may take any shape. The main value has the Fermi level at the middle of each method's own gap, and on each side the charge that HSE06 makes stable there, among those found. The cores' own bands keep their filling.", "cell": "A periodic cell of 680 atoms, 10.4 Å long along the line, has two straight dislocations of opposite sign. Each lies 18 Å from the nearest other, and the cell was strained to cancel its mean stress, except along the line. One dislocation takes the defect.", "method": "Plane-wave PAW DFT in our DFT code, at 0 K, with no vibrations or spin–orbit coupling. Every run has a cutoff of 330 eV (the middle of its fade, and below the program's default for many elements) and Gaussian smearing of 0.01 eV. r²SCAN relaxed the structures, at its own lattice. The values in HSE06 and a dielectric-dependent r²SCAN hybrid (18.4% exact exchange, which is 1/ε∞ in r²SCAN) are single points on those. Each supercell's energy follows our DFT code's search for lower electronic states, magnetic ones included. The reference is a perfect supercell of 672 atoms with the same length along the line. Forces are under 0.02 eV/Å, at the k-point (¼, ¼, ¼). Charged cells have Kumagai and Oba's correction, with r²SCAN's static permittivity (a mean of 9.9), and the two cells are aligned by the potential at the atoms farthest from the cores. A charge counts only where our own test finds its carriers bound to the defect, and not spread through the cell or along a core. A carrier that only a hybrid's own relaxation would trap is missed.", "search": "At the core the learned potential PET-OMat made 61 relaxations, from unlike sites and from random leaps. At each charge of the main search another learned potential relaxed 41 starts. DFT relaxed 13 structures: the lowest of those and some sites picked for their strain or bonding, and at other charges its own lowest. The perfect crystal was searched likewise, with 4 in DFT.", "known_errors": "This kind of calculation missed its small check against measurements. In Si, r²SCAN binds neutral O 44% and neutral B 90% more strongly than measured, and neutral Au 53% more weakly, though measurements average over sites. A weaker check of sites, mostly against images of nitride alloys, passed with 9 of 10: in eight cases in GaN, AlN and diamond (four from one experiment) r²SCAN puts the solute on the observed side of the core, as its size alone would, and in GaN it picks the dislocation that gathers more Al, but not the one that gathers more Mg. Binding energies in other hosts, and the charge levels, are unchecked. In 15 repeats, a cell with 1.8 times the atoms changed r²SCAN's binding by 0.025 eV (3%) on average, and by up to 0.08 eV (20%) for a charged dopant in GaAs. In 5, a longer line changed it by 0.016 eV (1%) on average. In 29 random cases, two searches from different seeds, one twice as wide and neither with exchanges of atoms, gave main values within 0.05 eV in 25. For a vacancy and an interstitial in SiC they differed by 0.6 and 0.7 eV (19 and 66%). In 6 cases the energy at some charge differed by over 0.1 eV, so the other charges and the levels are less sure. On 67 bindings in 14 semiconductors, r²SCAN in VASP differed by 0.024 eV (2%) on average, and at most by 0.18 eV (43%), for Cu in InP. That leaves out five in which VASP ended in another spin state, and those in which it gave no value. In 58 tests of r²SCAN, PBEsol and RPBE on small cells, these settings gave forces within 0.5% of those at 600 eV with the default cores.", "doubts": ["Some of these results are doubtful; see the notes after them."], "charge": {"at_the_core": -1, "in_the_perfect_crystal": 0}, "binding_energy_eV": {"r²SCAN": 0.94, "HSE06": 1.0, "dielectric-dependent r²SCAN hybrid": 0.98}, "agreement": "All find attraction. They span 0.06 eV, or 6% of their mean size.", "by_charge": {"+1": {"r²SCAN at the core": "4 N at 1.78–1.90 Å, 2.0 μB, but not stable while the clean core is neutral, so the core itself may hold these carriers", "r²SCAN in the perfect crystal": "leaves holes in a band"}, "0": {"r²SCAN at the core": "3 N at 1.79–1.87 Å, 3.0 μB", "r²SCAN in the perfect crystal": "4 N at 1.94–1.95 Å, 3.0 μB", "binding_eV": {"r²SCAN": 0.88, "HSE06": 0.9}}, "−1": {"r²SCAN at the core": "3 N at 1.85–1.90 Å, 2.0 μB", "r²SCAN in the perfect crystal": "4 N at 2.01–2.02 Å, 2.0 μB", "binding_eV": {"r²SCAN": 1.26, "HSE06": 1.06}}}, "charge_levels": {"about": "Transitions between the charges that count, in eV above the perfect crystal's valence edge, so with no shallow, hydrogen-like ones. HSE06 has only the charges that r²SCAN makes stable in or near its gap, at the core or in the crystal. The core's are given only within the window in which the clean core stays neutral, as judged by the clean array's bands and by opening or forming a bond to trap two carriers, with like trials of one. Here it's narrowed by a deeper trap, which separate runs found by relaxing a guest's charged form without the guest.", "r²SCAN": {"crystal's_gap": 2.37, "in_the_perfect_crystal": {"0/−1": 1.51}, "window": [0.5, 2.03], "at_the_core": {"0/−1": 1.13}, "binding_eV_with_the_Fermi_level_at_the_window's_ends": [0.88, 1.26]}, "HSE06": {"crystal's_gap": 3.21, "in_the_perfect_crystal": {"0/−1": 1.67}, "window": [0.65, 2.76], "at_the_core": {"0/−1": 1.5}, "binding_eV_with_the_Fermi_level_at_the_window's_ends": [0.9, 1.06]}}, "by_place": {"about": "r²SCAN's binding at each unlike place that it relaxed, with the charge 0 there and in the perfect crystal.", "columns": ["x from the core's middle (Å)", "y", "the clean site's volume (% over the crystal's)", "nearest atoms", "binding (eV)"], "rows": [[-0.1, -0.5, 6.8, "3 N at 1.79–1.87 Å", 0.88], [2.6, -0.2, -2.6, "4 N at 1.88–2.29 Å, with 1 μB, for 3 in the crystal", 0.81], [1.4, -1.4, -8.3, "4 N at 1.84–1.92 Å", 0.44], [-0.1, 2.4, 15.6, "4 N at 1.93–2.28 Å", 0.11], [-12.0, 0.3, -1.0, "4 N at 1.93–1.95 Å", 0.02, "between the dislocations"]]}, "structures_in_r²SCAN": {"about": "Of the main states. Atoms are given in Å from the guest, with z along the line, and at the core y normal to {1-100}. The crystal's nearest neighbours are 1.95 Å apart. A Löwdin charge depends on its basis, and suits only a comparison of the two places.", "clean_core": {"period_ang": 5.18, "in_5.18_ang_of_line": {"rings_of_3_4_5_or_7_atoms": {}, "atoms_without_their_four_usual_neighbours": {"Ga bonded to 3 N": 1, "N bonded to 3 Ga": 1}}, "shortest_and_longest_bonds_ang": {"Ga–N": [1.82, 2.22]}, "least_and_greatest_bond_angle_deg": [90, 129]}, "at_the_core": {"ang_from_the_core's_middle": 0.5, "side": "the extra half-plane's (compressed)", "clean_site's_Voronoi_volume_percent_over_the_crystal's": 6.8, "clean_site's_neighbours": {"N": 3}, "electron's_potential_energy_at_the_clean_site_over_the_far_atoms'_eV": -0.44, "nearest_atoms": "3 N at 1.85–1.90 Å", "ang_off_its_site": 0.21, "host_atoms_that_moved_over_0.3_bonds": 0, "Lowdin_charge_e": 1.11, "moment_added_to_the_cell_muB": 2.0, "guest's_Hirshfeld_moment_muB": 1.38, "charge_correction_eV": 0.05, "atoms": ["Ni 0.00 0.00 0.00", "N 0.01 0.16 1.84", "N -1.44 -0.92 -0.83", "N 1.42 -0.94 -0.84", "Ga 2.63 0.32 -0.13", "Ga -2.64 0.35 -0.13", "Ga -0.03 2.86 -0.09", "Ga -1.42 -0.86 2.42", "Ga 1.42 -0.89 2.42", "N 1.94 2.12 -0.75", "N -1.98 2.15 -0.75", "Ga -1.47 -2.67 -0.14", "Ga 1.47 -2.69 -0.14", "Ga -1.43 -0.86 -2.72", "Ga 1.43 -0.88 -2.73", "N 2.74 0.35 1.80", "N -2.74 0.38 1.81", "N 0.01 0.10 -3.43", "N -0.04 2.94 1.88"]}, "in_the_perfect_crystal": {"nearest_atoms": "4 N at 1.94–1.95 Å", "ang_off_its_site": 0.01, "host_atoms_that_moved_over_0.3_bonds": 0, "Lowdin_charge_e": 1.37, "moment_added_to_the_cell_muB": 3.0, "guest's_Hirshfeld_moment_muB": 1.85, "relaxation_volume_from_the_cell's_pressure_ang3": -0.6, "atoms": ["Ni 0.00 0.00 0.00", "N -1.59 -0.92 -0.63", "N 1.59 -0.92 -0.63", "N 0.00 1.84 -0.63", "N 0.00 0.00 1.95", "Ga 0.00 1.83 -2.58", "Ga 1.59 -0.92 -2.58", "Ga -1.59 -0.92 -2.59", "Ga -1.59 -0.92 2.59", "Ga 0.00 1.84 2.59", "Ga 1.59 -0.92 2.59", "Ga -1.59 2.75 0.01", "Ga -1.58 -2.75 0.01", "Ga -3.18 0.00 0.01", "Ga 1.59 2.75 0.01", "Ga 3.18 0.00 0.01", "Ga 1.58 -2.76 0.01", "N 0.00 0.00 -3.23"]}}, "notes_on_the_results": {"doubts": ["With the guest replaced by Ga again, the dislocation relaxed up to 0.41 eV below the clean cell in r²SCAN. In every method such a fall is taken off the binding of each state whose core has changed in that way, which the main one's hasn't. A state that is only about halfway there is unsure by the whole fall, and a level includes any difference between its two charges' falls."]}, "run_times": ["r²SCAN relaxation of the host alone in the dipole's cell, with a search for lower electronic states, in our DFT code (680 atoms): 1,029 s on 32 vCPUs (AMD EPYC).", "a search of a defect's sites and shapes, with the learned potential PET-OMat, 2 runs (672 to 680 atoms): 168 to 215 s each on 16 vCPUs (Intel Xeon).", "r²SCAN relaxation of the defect in the dipole's cell, with a search for lower electronic states, in our DFT code, 13 runs (680 atoms): 66 to 181 s each on one H100.", "relaxations with a learned potential, and not DFT, 6 runs (672 to 680 atoms): 5 to 15 s each on one shared H100.", "r²SCAN relaxation of the host after the guest has left, in the dipole's cell, with a search for lower electronic states, in our DFT code, 3 runs (680 atoms): 39 to 53 s each on one H100.", "HSE06 single point of the defect in the dipole's cell, with a search for lower electronic states, in our DFT code, 3 runs (680 atoms): 164 to 392 s each on one H100.", "HSE06 single point of the host alone in the dipole's cell, with a search for lower electronic states, in our DFT code (680 atoms): 77 s on one H200.", "r²SCAN relaxation of carriers that the clean core traps, in the dipole's cell, with a search for lower electronic states, in our DFT code, 2 runs (680 atoms): 3,060 to 13,334 s each on 32 vCPUs (AMD EPYC).", "r²SCAN relaxation of carriers that the clean core traps, in the dipole's cell, with a search for lower electronic states, in our DFT code, 7 runs (680 atoms): 47 to 89 s each on one H100.", "HSE06 single point of carriers that the clean core traps, in the dipole's cell, with a search for lower electronic states, in our DFT code (680 atoms): 86 s on one H100.", "dielectric-dependent r²SCAN hybrid single point of the defect in the dipole's cell, with a search for lower electronic states, in our DFT code (680 atoms): 219 s on one H100.", "dielectric-dependent r²SCAN hybrid single point of the host alone in the dipole's cell, with a search for lower electronic states, in our DFT code (680 atoms): 110 s on one H100.", "r²SCAN relaxation of the host alone in the perfect supercell, with a search for lower electronic states, in our DFT code (672 atoms): 531 s on 32 vCPUs (AMD EPYC).", "r²SCAN relaxation of the defect in the perfect supercell, with a search for lower electronic states, in our DFT code, 4 runs (672 atoms): 1,840 to 3,114 s each on 32 vCPUs (AMD EPYC).", "HSE06 single point of the defect in the perfect supercell, with a search for lower electronic states, in our DFT code, 2 runs (672 atoms): 102 to 426 s each on one H100.", "HSE06 single point of the host alone in the perfect supercell, with a search for lower electronic states, in our DFT code (672 atoms): 81 s on one H100.", "dielectric-dependent r²SCAN hybrid single point of the defect in the perfect supercell, with a search for lower electronic states, in our DFT code (672 atoms): 138 s on one H100.", "dielectric-dependent r²SCAN hybrid single point of the host alone in the perfect supercell, with a search for lower electronic states, in our DFT code (672 atoms): 99 s on one H200."]}